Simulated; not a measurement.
{"material": "amorphous Al₅₈Hf₃₀La₁₂ oxide", "family": "amorphous high-κ oxides", "design": {"base": "Al", "second": "Hf", "second_percent": 30, "third": "La", "third_percent": 12, "fourth": null, "fourth_percent": 0, "nitrogen": 0}, "nominal_atomic_percent": {"Al": 21.89, "Hf": 11.32, "La": 4.53, "O": 62.26}, "method": "One cell of this glass, which learned potentials quenched from the melt and DFT then relaxed. One cell's values scatter about the glass's. Springs kept the hot anions from pairing. So fast a quench leaves more disorder than a real glass has, and the composition may really crystallise or unmix. VASP then calculated the cells in r²SCAN+rVV10 at one k-point, without spin. A cell counts as relaxed if no force is over 0.15 eV/Å. A learned potential proposes how the ions follow a strain or a field, and directions in which it slides are pinned. That can leave one cell's modulus a fifth too high. The moduli are Voigt's averages, an upper bound. Neighbours are counted within 1.32 times the cation's usual distance to its three nearest anions, and their means are over the cations. The mean bond length averages each kind of bond's median. The formation energy is from the elements' crystals and molecules, whose runs had their own cutoff and k-meshes, with no correction. The electrons' responses are plain r²SCAN's. The spectrum is of independent electrons on a finer mesh, with the empty bands raised by HSE06's shift. Tauc's line is fitted where α is 30,000 to 200,000 per cm, and no gap is given where it ends well below the cells' lowest transitions. The index is at 633 nm, from ε∞ in a finite field, with that spectrum's dispersion.", "check_against_measurements": {"summary": "Against measurements on dense films and bulk glasses of oxides and oxynitrides, this method's mean error, and its root-mean-square error in a change, were: density 1% low and 5% (45 cases); Young's modulus 18% low and 21% (29 cases); index 1% high and 3% (34 cases); dielectric constant κ 3% low and 37% (76 cases); Tauc gap 13% low and 23% (31 cases, and 1 with no value). Over amorphous materials of all sorts, they were 1% high and 2% for 50 bond lengths, and 1% high and 13% for 53 coordination numbers. No formation energy or thermal conductivity was compared.", "properties": {"density": {"bar": "met", "least_change_taken_as_resolved": "12%"}, "Young's modulus": {"bar": "missed, with an error in a change of 21% (23% among films), against a bar of 11% and 64% for predicting no change", "least_change_taken_as_resolved": "26%"}, "refractive index": {"bar": "missed, with an error in a change of 4.1% among films, against a bar of 3.5% and 19% for predicting no change", "least_change_taken_as_resolved": "7%"}, "dielectric constant κ": {"bar": "missed, with an error in a change of 37% (45% among films), against a bar of 15% and 90% for predicting no change", "least_change_taken_as_resolved": "57%"}, "Tauc gap": {"bar": "missed, with an error in a change of 23%, against a bar of 9% and 39% for predicting no change", "least_change_taken_as_resolved": "26%"}, "mean bond length": {"bar": "missed, with an error in a change of 2.7% among films, against a bar of 2% and 22% for predicting no change", "least_change_taken_as_resolved": "4%"}, "mean coordination number": {"bar": "missed, with an error in a change of 13% (15% among films), against a bar of 10% and 69% for predicting no change", "least_change_taken_as_resolved": "17%"}}}, "atoms_in_the_cell": {"Al": 22, "Hf": 12, "La": 4, "O": 63}, "density_g_per_cm3": 6.081, "youngs_modulus_gpa": 158.895, "mean_coordination": 5.579, "mean_bond_length_angstrom": 2.041, "formation_energy_ev_per_atom": -3.478, "static_dielectric_constant": 13.977, "refractive_index": 1.894, "tauc_gap_ev": 5.903, "bulk_modulus_gpa": 127.399, "shear_modulus_gpa": 61.486, "electronic_dielectric_constant": 3.51, "hse06_gap_between_levels_at_gamma_ev": 5.621, "failures": [], "structure_from_the_learned_potential": {"cubic_cell_side_angstrom": 10.549, "positions_angstrom": {"Al": [[5.602, 8.353, 3.904], [3.225, 1.953, 6.838], [6.907, 5.727, 3.934], [5.645, 2.167, 3.17], [5.465, 4.465, 6.297], [7.15, 0.268, 4.821], [5.279, 3.594, 10.259], [7.804, 10.453, 7.8], [0.9, 10.324, 3.031], [5.406, 8.628, 9.168], [5.214, 7.413, 6.461], [4.983, 0.162, 6.067], [8.813, 2.27, 3.986], [7.148, 6.105, 8.593], [9.345, 4.684, 5.813], [9.75, 0.572, 0.166], [7.978, 8.696, 2.587], [7.418, 3.058, 8.517], [9.688, 9.562, 5.254], [2.714, 1.775, 4.254], [9.921, 6.947, 4.431], [8.184, 8.69, 10.427]], "Hf": [[10.035, 5.191, 9.27], [6.337, 0.648, 0.389], [3.44, 10.113, 1.516], [2.925, 10.377, 9.013], [1.813, 2.765, 10.113], [0.541, 4.769, 2.59], [6.151, 6.385, 0.975], [2.881, 7.014, 2.873], [0.519, 8.044, 1.063], [10.421, 8.157, 7.983], [3.603, 4.025, 1.994], [8.376, 3.522, 1.296]], "La": [[2.879, 6.559, 9.457], [2.321, 8.924, 5.955], [2.225, 5.069, 6.042], [10.453, 1.813, 7.131]], "O": [[0.664, 10.333, 4.759], [7.415, 2.271, 2.949], [4.17, 3.366, 6.676], [10.113, 4.277, 7.377], [8.245, 1.512, 0.513], [9.15, 8.539, 3.912], [4.482, 5.849, 2.104], [2.43, 4.967, 3.404], [2.843, 1.087, 0.139], [9.561, 9.585, 9.717], [6.772, 7.334, 2.704], [9.251, 9.788, 7.008], [2.256, 9.059, 0.051], [5.51, 3.189, 1.43], [8.448, 5.928, 4.846], [0.183, 5.206, 4.77], [2.129, 1.839, 8.217], [10.442, 10.386, 1.623], [8.228, 1.609, 7.962], [6.218, 7.483, 7.907], [1.944, 6.434, 1.13], [8.84, 0.608, 4.665], [1.526, 6.998, 7.543], [6.885, 4.484, 7.49], [0.263, 7.12, 9.784], [1.712, 3.401, 1.53], [6.711, 10.324, 6.464], [4.88, 7.494, 10.452], [7.371, 5.005, 2.168], [2.306, 0.798, 2.848], [5.974, 6.961, 4.934], [4.743, 8.961, 5.553], [4.737, 10.051, 10.272], [1.812, 2.614, 5.555], [4.404, 5.885, 6.795], [8.922, 6.547, 8.096], [9.107, 8.02, 1.32], [7.5, 7.093, 10.137], [0.078, 1.811, 9.853], [4.283, 8.564, 2.729], [8.97, 3.036, 5.494], [1.368, 4.542, 9.215], [3.866, 8.628, 8.194], [9.802, 3.136, 2.803], [3.601, 3.968, 10.389], [5.153, 0.716, 2.01], [4.296, 0.658, 7.648], [9.965, 4.811, 0.858], [3.336, 0.676, 5.467], [10.471, 7.956, 5.847], [6.037, 5.109, 9.871], [6.06, 4.344, 4.648], [2.722, 7.054, 4.824], [6.088, 2.285, 9.466], [6.827, 9.575, 3.71], [1.818, 8.858, 2.571], [6.98, 9.705, 9.202], [7.309, 9.61, 1.148], [8.397, 3.967, 9.697], [5.749, 1.278, 4.769], [3.963, 2.748, 3.489], [1.268, 9.751, 7.955], [0.303, 6.807, 2.881]]}}, "structure_relaxed_by_dft": {"cubic_cell_side_angstrom": 10.549, "positions_angstrom": {"Al": [[5.605, 8.353, 3.91], [3.224, 1.952, 6.84], [6.904, 5.723, 3.936], [5.64, 2.151, 3.165], [5.464, 4.465, 6.305], [7.148, 0.272, 4.827], [5.29, 3.594, 10.256], [7.801, 10.454, 7.806], [0.904, 10.316, 3.032], [5.405, 8.638, 9.165], [5.212, 7.415, 6.465], [4.982, 0.163, 6.072], [8.812, 2.272, 3.982], [7.149, 6.108, 8.6], [9.347, 4.689, 5.82], [9.75, 0.577, 0.167], [7.978, 8.701, 2.587], [7.427, 3.058, 8.511], [9.688, 9.561, 5.254], [2.715, 1.773, 4.251], [9.922, 6.949, 4.427], [8.183, 8.701, 10.435]], "Hf": [[10.04, 5.196, 9.278], [6.326, 0.656, 0.391], [3.445, 10.105, 1.514], [2.916, 10.383, 9.014], [1.819, 2.768, 10.111], [0.54, 4.771, 2.579], [6.161, 6.398, 0.979], [2.888, 7.004, 2.87], [0.518, 8.042, 1.062], [10.42, 8.156, 7.973], [3.605, 4.015, 1.99], [8.37, 3.518, 1.29]], "La": [[2.875, 6.572, 9.467], [2.325, 8.917, 5.956], [2.224, 5.07, 6.046], [10.455, 1.801, 7.114]], "O": [[0.668, 10.336, 4.764], [7.413, 2.262, 2.948], [4.164, 3.369, 6.677], [10.116, 4.274, 7.381], [8.245, 1.509, 0.516], [9.157, 8.544, 3.906], [4.485, 5.843, 2.081], [2.432, 4.965, 3.391], [2.827, 1.079, 0.141], [9.551, 9.601, 9.713], [6.784, 7.332, 2.712], [9.239, 9.772, 7.008], [2.256, 9.044, 0.046], [5.522, 3.16, 1.42], [8.449, 5.931, 4.846], [0.183, 5.214, 4.771], [2.13, 1.843, 8.219], [10.454, 10.373, 1.615], [8.237, 1.607, 7.964], [6.217, 7.49, 7.91], [1.931, 6.421, 1.137], [8.843, 0.612, 4.675], [1.532, 7.007, 7.53], [6.881, 4.483, 7.496], [0.267, 7.127, 9.777], [1.711, 3.402, 1.523], [6.708, 10.334, 6.471], [4.887, 7.512, 10.455], [7.359, 4.999, 2.172], [2.316, 0.785, 2.85], [5.96, 6.951, 4.932], [4.748, 8.963, 5.554], [4.727, 10.059, 10.265], [1.809, 2.611, 5.556], [4.403, 5.887, 6.817], [8.92, 6.543, 8.089], [9.105, 8.024, 1.318], [7.507, 7.106, 10.134], [0.077, 1.824, 9.866], [4.291, 8.557, 2.732], [8.982, 3.041, 5.488], [1.374, 4.55, 9.211], [3.866, 8.638, 8.184], [9.795, 3.143, 2.799], [3.609, 3.953, 10.388], [5.139, 0.702, 2.018], [4.291, 0.659, 7.651], [9.957, 4.819, 0.855], [3.332, 0.674, 5.469], [10.474, 7.96, 5.844], [6.041, 5.115, 9.883], [6.057, 4.344, 4.656], [2.75, 7.048, 4.823], [6.098, 2.283, 9.46], [6.832, 9.574, 3.716], [1.822, 8.849, 2.572], [6.974, 9.716, 9.21], [7.296, 9.614, 1.153], [8.393, 3.97, 9.696], [5.741, 1.271, 4.767], [3.966, 2.742, 3.489], [1.26, 9.761, 7.946], [0.299, 6.81, 2.878]]}}, "run_times": ["melt and quench on the learned potential PET-MAD-S 1.6 (with VASP's single points, to correct its pressure), 6 runs (98 to 101 atoms): 4,028 to 6,135 s each on 4 vCPUs (AMD EPYC, Intel Xeon).", "r²SCAN+rVV10 relaxation in VASP, 6 runs (98 to 101 atoms): 238 to 4,063 s each on 16 vCPUs (AMD EPYC, Intel Xeon).", "r²SCAN response to a field in VASP, 4 runs (98 to 101 atoms): 736 to 1,360 s each on 16 vCPUs (AMD EPYC, Intel Xeon).", "r²SCAN+rVV10 force constants in VASP, 4 runs (98 to 101 atoms): 296 to 514 s each on 16 vCPUs (AMD EPYC).", "r²SCAN+rVV10 elastic constants in VASP, 6 runs (98 to 101 atoms): 631 to 1,398 s each on 16 vCPUs (AMD EPYC, Intel Xeon).", "HSE06 levels in VASP, 4 runs (98 to 101 atoms): 200 to 314 s each on 16 vCPUs (AMD EPYC, Intel Xeon).", "r²SCAN optical spectrum in VASP, 4 runs (98 to 101 atoms): 405 to 1,732 s each on 16 vCPUs (AMD EPYC, Intel Xeon)."]}